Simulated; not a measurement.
{"formula": "HoErO2(CN2)", "space_group": "P3m1", "property": "refractive index and optical absorption", "method": {"name": "r²SCAN by independent particles, moved to HSE06's gap, without excitons, local fields, phonons or spin–orbit coupling", "program": "our DFT code", "known_error": "We have no test with 4f electrons held in the core, and in our tests on 54 other crystals with direct gaps over 1.2 eV, it missed the refractive index measured below the gap by 3% on average."}, "notes": ["The remaining notes are on the crystal's structure and ground state.", "Ho and Er are calculated as trivalent, with their 4f electrons held in the core, so those moments and levels are left out. Their PAW files are pslibrary's, regenerated with an added f projector that was set by agreement with VASP.", "The gap in r²SCAN is usually too narrow, but the 4f levels that are left out, above all Pr's and Tb's, can really lie inside a wide gap, and make the real one narrower still."], "structure": {"cell": {"a": 3.668, "c": 8.12}, "sites": [["Ho", "1a", 0, 0, 0], ["Er", "1b", "1/3", "2/3", 0.3529], ["C", "1c", "2/3", "1/3", 0.6759], ["O", "1a", 0, 0, 0.28], ["O", "1b", "1/3", "2/3", 0.075], ["N", "1c", "2/3", "1/3", 0.5249], ["N", "1c", "2/3", "1/3", 0.827]], "relaxed_in": "r²SCAN", "starting_structure": "a calculated one from the Open Quantum Materials Database"}, "values": {"refractive_index_at_long_wavelengths": 1.95, "electronic_permittivity": 3.79, "refractive_index_at_589_nm": 1.98, "refractive_index_at_589_nm_by_polarisation": {"across c": 1.86, "along c": 2.22}, "birefringence_at_long_wavelengths": 0.329, "birefringence_at_589_nm": 0.359, "abbe_number": 39, "onset_of_direct_absorption_at_1_per_μm_eV": 6.07, "onset_above_band_gap_eV": 0.85, "onset_of_direct_absorption_at_10_per_μm_eV": 6.42, "direct_absorption_at_589_nm_per_μm": 0, "efficiency_of_an_ideal_solar_cell_0.5_μm_thick_by_direct_absorption_percent": 0.0}, "ground_state": {"method": "r²SCAN", "program": "our DFT code", "energy_above_hull_meV_per_atom": 0, "magnetic_order_without_4f_moments": "none"}, "notes_on_the_results": {"notes": ["Every transition is moved up by 0.83 eV, which makes the least direct gap 5.23 eV, as in HSE06. That is also its band gap, to within 0.02 eV.", "The transition across r²SCAN's least direct gap, at Γ, is forbidden or nearly so: its Kane energy 2|p|²/m is under 0.01 eV. The first transition at that point whose mean Kane energy is 1 eV or more lies 0.82 eV higher.", "Direct absorption that is under 1 per μm, but can still matter in a thick piece, begins at the least direct gap of 5.23 eV.", "Some polarisation reaches 1 per μm at 6.03 eV, and at 6.18 eV all of them do, a spread of 0.15 eV. By axis, it is first reached at 6.18 eV across c and 6.03 eV along c.", "Up to 12 eV, the mean ε₂, smoothed by 0.1 eV, has peaks of 7.0 at 7.5 eV, 6.2 at 8.7 eV and 4.2 at 9.7 eV.", "Local fields, which are strong in a molecule or a molecular ion, would lower the index most along its bonds, and can halve the birefringence, though they hardly changed a carbonate's. The 4f electrons of Ho and Er are held in the core, so every transition from or to them is missing, and the real crystal can absorb light below these onsets.", "The onsets share the error of HSE06's gap. In our tests on crystals other than halides to which it gave 4 to 6 eV, HSE06 missed 14 measured band gaps by 0.4 eV on average, nearly always too narrow, and 28 edges of absorption by as much, either way."]}, "run_times": {"this_property": ["Our DFT code, HSE06 single point with band energies (7 atoms, 75 k-points, bands at 5 k-points): 28 s on 16 vCPUs (Intel Xeon).", "Our DFT code, r²SCAN single point with independent-particle optics (7 atoms, 243 k-points, 56 bands, k·p interpolation between the k-points): 31 s on 4 vCPUs (Intel Xeon).", "Our DFT code, r²SCAN single point with independent-particle optics (7 atoms, 243 k-points, 1 k-point for the optics, 23 empty bands): 12 s on 4 vCPUs (Intel Xeon).", "Together these used 10 vCPU-minutes."]}}